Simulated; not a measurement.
{"formula": "LaNi2Si", "space_group": "R-3m", "property": "phonon-limited electrical resistivity", "method": {"name": "Harmonic phonons and their coupling to the electrons by linear response in r²SCAN, without spin–orbit coupling, and then the Boltzmann equation, whose result our own script scales to the converged plasma energy", "program": "dft", "known_error": "In our tests it gave 0.35 to 1.6 times the measured resistivities of 37 compounds, and typically 0.85 times."}, "notes": ["The mesh of phonons stands for a supercell 13 Å wide. The electrons' smearing of 0.4 eV, with which the phonons were calculated, can hide a weak charge-density wave. For the sums over the Fermi surface, the phonons and their coupling were interpolated onto a much denser mesh.", "The resistivity that is given without an axis is the inverse of the conductivity's mean over directions, the mean free path is a mean too, and the plasma energy a root mean square.", "The wire is a square one along the best of three directions at right angles, whose walls scatter every electron diffusely. Wires in other directions may differ: in our two tests on cubic metals, they gave up to 7% more in NiAl, and about twice as much in ReO₃.", "In our tests on 20 superconductors, λ in r²SCAN was typically 1.5 times the value inferred from experiment."], "caution": "Some of these results are doubtful; see the notes after them.", "values": {"resistivity_300K_microohm_cm": 16, "resistivity_by_axis_300K_microohm_cm": {"a": 12, "c": 48}, "resistivity_rise_300K_percent_per_K": 0.36, "resistivity_77K_microohm_cm": 2.7, "resistivity_of_8nm_wire_along_best_of_three_axes_300K_microohm_cm": 21, "current_weighted_mean_free_path_300K_nm": 7.6, "drude_lifetime_300K_fs": 12, "electronic_thermal_conductivity_by_wiedemann_franz_300K_W_per_m_K": 45, "plasma_energy_eV": 5.0, "plasma_energy_by_axis_eV": {"a": 5.7, "c": 3.2}, "root_mean_square_fermi_speed_1e6_m_per_s": 0.56, "states_of_both_spins_at_fermi_level_per_eV_per_atom": 0.53, "electron_phonon_coupling_lambda": 0.36, "transport_electron_phonon_coupling": 0.35, "phonon_energy_below_which_half_of_the_transport_coupling_lies_meV": 16, "phonon_energy_below_which_half_of_the_resistivity_at_77K_lies_meV": 12}, "structure": {"cell": {"a": 3.985, "c": 15.147}, "sites": [["La", "3a", 0, 0, 0], ["Ni", "6c", 0, 0, 0.1977], ["Si", "3b", 0, 0, 0.5]], "relaxed_in": "r²SCAN", "starting_structure": "a measured one from the Crystallography Open Database"}, "ground_state": {"method": "r²SCAN", "program": "dft", "energy_above_hull_meV_per_atom": 0, "magnetic_order": "none"}, "notes_on_the_results": {"notes": ["The density of states is averaged over much less than 0.1 eV, and a mean over that range differs from it.", "In μΩ cm, the resistivity is 1207 times the transport coupling, λ_tr, over the square of the plasma energy in eV, times 0.95 for how fully 300 K excites the phonons, and times 1.00 for the rest: the current favours the states that scatter least, and the bands change within kT of the Fermi level. The rise with temperature and the value at 77 K are by Ziman's formula, which at 77 K lay 10 to 80% above the full Boltzmann equation in our tests.", "The mean free path isn't scaled to the converged plasma energy, and its convergence with the mesh for the Fermi surface wasn't checked. With an eighth of the points on the mesh for the Fermi surface, the resistivity comes out within 1%, and the wire's differs by 1%. The full mesh's density of states is within 3% of the converged one. The phonons' own mesh wasn't refined. The phonons were calculated directly at none of the wavevectors that would double the primitive cell, so an instability there could be missed."]}, "run_times": {"this_property": ["r²SCAN single point (4 atoms, 196 k-points): 3 s on 4 vCPUs (AMD EPYC).", "r²SCAN relaxation (4 atoms, 675 k-points, 4 steps): 13 s on 4 vCPUs (Intel Xeon).", "r²SCAN relaxation (4 atoms, 4,000 k-points, 5 steps): 8 s on 16 vCPUs (AMD EPYC).", "r²SCAN DFPT electron–phonon coupling with its ground state, Boltzmann resistivity and Eliashberg equations (4 atoms, 675 k-points, 25-point q-mesh, 12,800-point fine k- and q-mesh): 41 min on 60 vCPUs (Intel Xeon).", "Together these used 41 vCPU-hours."]}}